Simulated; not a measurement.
{"formula": "Rb3SmP2S8", "space_group": "P2_1", "property": "effective masses", "method": {"name": "r²SCAN+rVV10 without spin–orbit coupling or phonons, as the bare bands' conductivity masses, averaged over each edge's carriers at 300 K", "program": "Our DFT code and BoltzTraP2 26.3.1", "known_error": "We have no test with 4f electrons in the core, and in our tests against HSE06 with spin–orbit coupling, r²SCAN's mean masses were 8% off for the electrons of 12 semiconductors and 13% off for the holes of nine, which were mostly too light."}, "notes": ["A carrier's mass is the harmonic mean over directions.", "The distance to the next band is the least at one k-point, among the states within 0.1 eV of the edge.", "Real 4f levels, which are left out, can lie within the gap, and then take the place of a band edge.", "Values are capped at 50 mₑ. A heavier mass is only rough, and the interpolation's noise can make it far too light.", "Coordinates of k are in the reciprocal axes of the conventional cell.", "The remaining notes are on the crystal's structure and ground state.", "Sm is calculated as trivalent, with its 4f electrons held in the core, so their moment and levels are left out. Its PAW file is pslibrary's, regenerated with an added f projector that was set by agreement with VASP.", "Sm's empty 4f level may really lie below the conduction band, and narrow the gap.", "The gap in r²SCAN+rVV10 is usually too narrow, unless a real 4f level lies inside it."], "structure": {"cell": {"a": 9.624, "b": 6.758, "c": 11.373, "beta": 89.37}, "sites": [["Rb", "2a", 0.0995, -0.001, 0.347], ["Rb", "2a", 0.1348, 0.4961, 0.0878], ["Rb", "2a", 0.3421, 0.5, 0.5657], ["Sm", "2a", 0.3888, 0.9792, 0.8493], ["P", "2a", 0.1302, 0.0018, 0.6857], ["P", "2a", 0.4067, 0.0192, 0.1607], ["S", "2a", 0.0564, 0.5072, 0.3917], ["S", "2a", 0.1497, 0.7523, 0.7891], ["S", "2a", 0.1585, 0.242, 0.7938], ["S", "2a", 0.2302, 0.9987, 0.0633], ["S", "2a", 0.3039, 0.9975, 0.5805], ["S", "2a", 0.3981, 0.2592, 0.2695], ["S", "2a", 0.433, 0.5748, 0.9557], ["S", "2a", 0.4307, 0.7703, 0.2591]], "relaxed_in": "r²SCAN+rVV10", "starting_structure": "a calculated one from the Materials Project"}, "values": {"electron_mass_mₑ": 0.95, "electron_masses_by_direction_mₑ": {"along b": 0.48, "at 15° from the normal to the bc plane": 1.6, "at 15° from c": 2.2}, "electron_density_of_states_mass_mₑ": 1.0, "effective_density_of_conduction_states_at_300_K_per_cm3": 2.7e+19, "conduction_bottom_at": "Γ", "distance_to_the_next_conduction_band_eV": 0.03, "hole_mass_mₑ": 1.7, "hole_masses_by_direction_mₑ": {"along b": 0.64, "at 4° from c": 4.3, "at 4° from the normal to the bc plane": "over 50"}, "hole_density_of_states_mass_mₑ": 2.9, "effective_density_of_valence_states_at_300_K_per_cm3": 1.3e+20, "valence_top_at": "zone-boundary point k = (0.5, 0, 0)", "distance_to_the_next_valence_band_eV": 0.06}, "ground_state": {"method": "r²SCAN+rVV10", "program": "our DFT code", "energy_above_hull_meV_per_atom": 0, "magnetic_order_without_4f_moments": "none"}, "notes_on_the_results": {"notes": ["Holes, whose edge lies at the zone-boundary point k = (0.5, 0, 0): 0.64 mₑ along b, 4.27 at 4° from c and 87 at 4° from the normal to the bc plane, with a harmonic mean of 1.66. Their density-of-states mass, with all bands and valleys, is 2.93 mₑ. At the edge's own wavevector, the next band lies 0.10 eV lower. Among the states within 0.1 eV of the edge, that vertical distance falls to about 0.06 eV."]}, "run_times": {"this_property": ["Our DFT code, r²SCAN+rVV10 single point with band energies, 5 runs (28 atoms, 12 k-points): from 21 s (bands at 26 k-points) to 2.5 min (bands at 96 k-points) on 16 vCPUs, summing to 7.8 min.", "BoltzTraP2, band interpolation and Boltzmann transport (28 atoms, 6 bands, 352 irreducible k-points): 2 s on 4 vCPUs (AMD EPYC).", "Together these used 2.1 vCPU-hours."]}}